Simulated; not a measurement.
{"formula": "Ba7Ca2Mn3Cr2O20", "space_group": "C2/m", "property": "a calculation that gave no result", "of": {"calculation": "a slab", "settings": {"faces": 3, "most_electrons": 3000, "hybrid_electrons": 1200, "states": true, "thickness": 12, "hybrid": true}, "face": "(2 0 1)", "cut": "2 of 2"}, "method": {"name": "a slab, for the crystal as relaxed in r²SCAN+U (U = 1.7 eV on Mn and 1 eV on Cr)", "program": "dft"}, "notes": ["The remaining notes are on the crystal's structure and ground state.", "In our tests on oxides, the gap in r²SCAN with a U missed measured ones by 0.5 eV on average, and was about as often too wide as too narrow.", "r²SCAN+U can choose the wrong magnetic order, or give one to a crystal that really has none.", "With a U, an order of the d orbitals can distort a crystal far more than it really does."], "caution": "Some of these results are doubtful; see the notes after them.", "structure": {"cell": {"a": 10.091, "b": 5.83, "c": 17.488, "beta": 101.14}, "sites": [["Ba", "2a", 0, 0, 0], ["Ba", "4i", 0.1456, 0, 0.437], ["Ba", "4i", 0.2271, 0, 0.6801], ["Ba", "4i", 0.388, 0, 0.1652], ["Ca", "4i", 0.0739, 0, 0.2235], ["Mn", "2d", 0, 0.5, 0.5], ["Mn", "4i", 0.4508, 0, 0.3529], ["Cr", "4i", 0.303, 0, 0.909], ["O", "4i", 0.1317, 0, 0.8743], ["O", "4i", 0.278, 0, 0.293], ["O", "4i", 0.3289, 0, 0.0059], ["O", "4i", 0.3769, 0, 0.5698], ["O", "8j", 0.0072, 0.2708, 0.293], ["O", "8j", 0.0966, 0.2804, 0.5698], ["O", "8j", 0.1289, 0.2649, 0.1271]], "relaxed_in": "r²SCAN+U (U = 1.7 eV on Mn and 1 eV on Cr)", "starting_structure": "a calculated one from the Materials Project"}, "ground_state": {"method": "r²SCAN+U", "program": "dft", "energy_above_hull_meV_per_atom": 0, "magnetic_order": "antiferromagnetic"}, "notes_on_the_results": {"notes": ["Those differ slightly, which adds to the error of any difference between the runs, and can by itself fail a check.", "The slab of (2 0 1) gave no values. A run needed more time or memory than it was given.", "The remaining notes are on the crystal's structure and ground state.", "The crystal's relaxation began in space group R-3m with 34 atoms in the primitive cell, and didn't keep that symmetry."]}, "run_times": {"this_calculation": ["The learned potential PET-OMat, first guess at the structure, which DFT may not use (68 atoms): 13 s on 4 vCPUs (AMD EPYC).", "The learned potential PET-OMat, screening and relaxations of candidate slabs, 6 runs: from 8 s (at most 96 atoms) to 5.3 min (at most 200 atoms, 4 faces) on 16 vCPUs, summing to 16 min.", "r²SCAN+U relaxation in a fixed cell, 7 runs (spin-polarised): from 14 min (68 atoms, 12 k-points, cell with vacuum, 8 steps) to 34 min (136 atoms, 8 k-points, cell with vacuum, 9 steps) on 16 vCPUs (Intel Xeon), summing to 2.5 h.", "r²SCAN+U relaxation in a fixed cell (204 atoms, 8 k-points, spin-polarised, cell with vacuum, 15 steps): 42 min on 32 vCPUs (Intel Xeon).", "r²SCAN+U single point, 12 runs (spin-polarised): from 78 s (68 atoms, 6 k-points, cell with vacuum) to 70 min (204 atoms, 10 k-points, cell with vacuum) on 16 vCPUs, summing to 2.8 h.", "r²SCAN+U single point, 4 runs (204 atoms, spin-polarised, cell with vacuum): from 35 min (10 k-points) to 95 min (40 k-points) on 32 vCPUs, summing to 4.4 h.", "r²SCAN+U single point with band energies, 4 runs (spin-polarised): from 39 s (68 atoms, 10 k-points, bands at 1 k-point) to 22 min (204 atoms, 10 k-points, bands at 14 k-points, cell with vacuum) on 16 vCPUs, summing to 41 min.", "HSE06 single point with band energies (68 atoms, 6 k-points, bands at 1 k-point, spin-polarised): 97 s on 32 vCPUs (AMD EPYC).", "HSE06 single point, with its SCF unconverged (68 atoms, 6 k-points, spin-polarised, cell with vacuum): 16 min on 32 vCPUs (Intel Xeon).", "HSE06 single point (68 atoms, 6 k-points, spin-polarised, cell with vacuum): 81 min on 32 vCPUs (Intel Xeon).", "r²SCAN+U single point, with its SCF unconverged, 2 runs (204 atoms, 10 k-points, spin-polarised, cell with vacuum): 3.7 to 6.1 h each on 32 vCPUs (Intel Xeon).", "r²SCAN+U single point, out of memory, 3 runs (204 atoms, spin-polarised, cell with vacuum): from 28 s (30 k-points) to 47 s (10 k-points) on 32 vCPUs (Intel Xeon), summing to 1.9 min.", "r²SCAN+U single point, 2 runs (204 atoms, 10 k-points, spin-polarised, cell with vacuum): 96 min to 3.3 h each on 32 vCPUs (Intel Xeon).", "Together these used 786 vCPU-hours."]}}